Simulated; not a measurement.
{"formula": "Na2Cd(PO4)F", "space_group": "Pnma", "property": "electric field gradients and quadrupole couplings", "method": {"name": "r²SCAN", "program": "dft", "known_error": "In our tests on 74 crystals, 83 quadrupole couplings of various elements lay typically 10% from the measured ones, and within 25% four times in five, though small ones can be far off."}, "notes": ["The gradients are for atoms at rest. Vzz is the tensor's principal value of largest size. A coupling is the size of eQVzz/h, for the isotope's tabulated quadrupole moment Q (Stone, IAEA, INDC(NDS)-0833, 2021). A site's number counts its element's sites in the structure's order.", "The remaining notes are on the crystal's structure and ground state.", "The gap in r²SCAN is typically 20 to 30% too narrow, by our tests."], "caution": "Some of these results are doubtful; see the notes after them.", "structure": {"cell": {"a": 5.359, "b": 6.852, "c": 12.262}, "sites": [["Na", "8d", 0.2398, 0.009, 0.1744], ["Cd", "4c", 0.2716, 0.25, 0.4085], ["P", "4c", 0.2862, 0.25, 0.9228], ["O", "4c", 0.0769, 0.25, 0.5702], ["O", "4c", 0.1795, 0.25, 0.0394], ["O", "8d", 0.1986, 0.0682, 0.8593], ["F", "4c", 0.0042, 0.25, 0.265]], "relaxed_in": "r²SCAN", "starting_structure": "a calculated one from the Materials Cloud three-dimensional crystals database, as copied in the data set Massive Atomic Diversity"}, "values": {"sites": {"Na": {"Vzz_1e21_V_per_m2": 0.63, "asymmetry": 0.57, "Vzz_axis": "at 51° to its shortest bond (to F)", "isotope": "23Na", "quadrupole_coupling_size_MHz": 1.57, "highest_NQR_line_MHz": 0.828}, "Cd": {"Vzz_1e21_V_per_m2": 3.21, "asymmetry": 0.86}, "P": {"Vzz_1e21_V_per_m2": 0.61, "asymmetry": 0.09}, "O1": {"Vzz_1e21_V_per_m2": 8.79, "asymmetry": 0.4, "isotope": "17O", "quadrupole_coupling_size_MHz": 5.44, "highest_NQR_line_MHz": 1.59}, "O2": {"Vzz_1e21_V_per_m2": 8.54, "asymmetry": 0.3, "isotope": "17O", "quadrupole_coupling_size_MHz": 5.28, "highest_NQR_line_MHz": 1.56}, "O3": {"Vzz_1e21_V_per_m2": 8.48, "asymmetry": 0.31, "isotope": "17O", "quadrupole_coupling_size_MHz": 5.25, "highest_NQR_line_MHz": 1.54}, "F": {"Vzz_1e21_V_per_m2": 5.84, "asymmetry": 0.31}}}, "ground_state": {"method": "r²SCAN", "program": "dft", "energy_above_hull_meV_per_atom": 0, "magnetic_order": "none"}, "notes_on_the_results": {"notes": ["Where the asymmetry is near 1, Vzz's sign and axis say little."]}, "run_times": {"this_property": ["r²SCAN single point with electric field gradients (36 atoms, 80 k-points): 15 s on 16 vCPUs (AMD EPYC)."]}}